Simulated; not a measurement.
{"formula": "Sc3Zr2NbN6", "space_group": "C2/m", "property": "electric field gradients and quadrupole couplings", "method": {"name": "r²SCAN", "program": "dft", "known_error": "In our tests on 74 crystals, 83 quadrupole couplings of various elements lay typically 10% from the measured ones, and within 25% four times in five, though small ones can be far off."}, "notes": ["The gradients are for atoms at rest. Vzz is the tensor's principal value of largest size. A coupling is the size of eQVzz/h, for the isotope's tabulated quadrupole moment Q (Stone, IAEA, INDC(NDS)-0833, 2021). A site's number counts its element's sites in the structure's order."], "caution": "Some of these results are doubtful; see the notes after them.", "structure": {"cell": {"a": 5.503, "b": 9.529, "c": 5.546, "beta": 109.37}, "sites": [["Sc", "2a", 0, 0, 0], ["Sc", "4g", 0, 0.3337, 0], ["Zr", "4h", 0, 0.1672, 0.5], ["Nb", "2d", 0, 0.5, 0.5], ["N", "4i", 0.2509, 0, 0.752], ["N", "8j", 0.2503, 0.1664, 0.2501]], "relaxed_in": "r²SCAN", "starting_structure": "a calculated one from the Alexandria database"}, "values": {"sites": {"Sc1": {"Vzz_1e21_V_per_m2": -0.46, "asymmetry": 0.91, "isotope": "45Sc", "quadrupole_coupling_size_MHz": 2.44, "highest_NQR_line_MHz": 0.476}, "Sc2": {"Vzz_1e21_V_per_m2": 0.27, "asymmetry": 0.96, "isotope": "45Sc", "quadrupole_coupling_size_MHz": 1.45, "highest_NQR_line_MHz": 0.28}, "Zr": {"Vzz_1e21_V_per_m2": -1.32, "asymmetry": 0.08, "isotope": "91Zr", "quadrupole_coupling_size_MHz": 5.61, "highest_NQR_line_MHz": 1.68}, "Nb": {"Vzz_1e21_V_per_m2": -1.22, "asymmetry": 0.59, "Vzz_axis": "at 49° to its shortest bond (to N)", "isotope": "93Nb", "quadrupole_coupling_size_MHz": 9.46, "highest_NQR_line_MHz": 1.53}, "N1": {"Vzz_1e21_V_per_m2": 0.96, "asymmetry": 0.12, "isotope": "14N", "quadrupole_coupling_size_MHz": 0.476, "highest_NQR_line_MHz": 0.371}, "N2": {"Vzz_1e21_V_per_m2": 0.96, "asymmetry": 0.15, "isotope": "14N", "quadrupole_coupling_size_MHz": 0.475, "highest_NQR_line_MHz": 0.374}}}, "ground_state": {"method": "r²SCAN", "program": "dft", "energy_above_hull_meV_per_atom": 60, "magnetic_order": "none"}, "notes_on_the_results": {"notes": ["At Nb, a coarser mesh of k-points changes the gradient by 7%.", "By Löwdin's projections, Nb's d orbitals hold 3.83 electrons, and dxy + dx²−y² − (dxz + dyz)/2 − dz² is −0.03, with z along the axis of Vzz. These counts move charge from anions to cations, so they compare only between sites with like neighbours, and to about 0.03 electron. A positive imbalance makes Vzz more positive, but uneven p orbitals, which aren't counted, often outweigh it.", "At Sc1, Sc2, Zr, N1 and N2, a coarser mesh of k-points may change the gradient by up to a quarter, or by 0.04 × 10²¹ V/m² where it is small.", "Where the asymmetry is near 1, Vzz's sign and axis say little."]}, "run_times": {"this_property": ["r²SCAN single point with electric field gradients, 2 runs (12 atoms): 11 s (9×9×9 k-mesh) and 19 s (1,584 k-points) on 16 vCPUs (AMD EPYC).", "r²SCAN single point (12 atoms, 9×9×9 k-mesh): 24 s on 16 vCPUs (Intel Xeon).", "Together these used 14 vCPU-minutes."]}}